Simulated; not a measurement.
{"formula": "LaSiBO5", "space_group": "P3_1", "property": "point defect", "of": {"defect": "F on O's site", "site": ["O", "3a", 0.5458, 0.3987, 0.6716]}, "method": {"name": "HSE06 supercell at one k-point, with the atoms held where r²SCAN left them after a search in PBEsol, and corrected for its size", "program": "VASP 6.6.1, with our DFT code for the band gap and the permittivities, and pydefect 0.10.1 for the correction"}, "notes": ["The study in r²SCAN has these doubts. A charge more negative than −1 would be unusual for this defect, and isn't counted. Its last electrons may be trapped on the host's atoms beside it. Whether a charge more negative than −1 is stable isn't known, since that turns on an energy that this method can't give. The hybrid ran only on its structures, so a level beside a charge of −3 isn't settled here either.", "Only the nearest neighbours are listed, so longer bonds may be left out.", "The remaining notes are on the crystal's structure and ground state.", "The gap in r²SCAN is typically 20 to 30% too narrow, by our tests."], "caution": "Some of these results are doubtful; see the notes after them.", "values": {"host_band_gap_eV": 7.18, "stable_charges": [1, -1], "further_charges_may_be_stable": true, "transition_levels": [{"charges": "+1/-1", "above_valence_band_eV": 5.02, "below_conduction_band_eV": 2.16}]}, "structure": {"cell": {"a": 6.89, "c": 6.738}, "sites": [["La", "3a", -0.0008, 0.4093, 0], ["Si", "3a", -0.002, 0.4135, 0.5016], ["B", "3a", 0.1011, 0.1133, 0.3123], ["O", "3a", -0.0513, 0.9476, 0.4518], ["O", "3a", 0.1348, 0.6068, 0.6611], ["O", "3a", 0.1532, 0.3465, 0.361], ["O", "3a", 0.3324, 0.1414, 0.3137], ["O", "3a", 0.5458, 0.3987, 0.6716]], "relaxed_in": "r²SCAN", "starting_structure": "a measured one from the Crystallography Open Database"}, "ground_state": {"method": "r²SCAN", "program": "our DFT code", "energy_above_hull_meV_per_atom": 0, "magnetic_order": "none"}, "notes_on_the_results": {"notes": ["Charges from +1 to −3 were calculated, in a supercell of 72 atoms whose images lie 9.6 Å apart. There, at one mean-value k-point, away from Γ, VASP relaxed 20 defect structures with PBEsol, and then, with r²SCAN, the best at each charge that the defect held. A relaxation stops, often at its first step in the second functional, once it is predicted to gain under 4 meV more in the first or 8 meV in the second, and that gain is counted. One that runs out of steps may have up to 50 meV left. The size correction (after Kumagai and Oba) uses a static permittivity of 10.4 to 11.8 by axis. Of three sites it is on the one that is lowest at a charge of +1, by 0.41 and 0.52 eV in PBEsol. Its other charges were started only there, and on another site its levels may differ. Of the five sites that O has, only three were calculated.", "VASP then ran HSE06 on five of the defect's structures and on the perfect cell, with the atoms held. Those are the states that were stable in r²SCAN or might become so, and the hybrid hasn't tested any other charge. The valence-band top is the perfect cell's highest level, moved by r²SCAN's step from its k-point to the true top, and the gap of 7.2 eV is HSE06's by our DFT code.", "As the Fermi level rises through the gap, the defect's charge seems to go from +1 to −1, then −3. (+1/−1) lies 5.02 eV above the valence-band top and 2.16 eV below the conduction-band bottom. It takes more than one electron at once (negative U), and there the charge 0 lies 0.47 eV higher. (−1/−3) isn't settled, and came out 6.20 eV above the valence-band top and 0.97 eV below the conduction-band bottom. It takes more than one electron at once (negative U), and there the charge −2 lies 0.37 eV higher.", "Counting from the valence-band top, the study from r²SCAN's energies, in the same gap, has (+1/−1) at 4.93 eV; (−1/−3) at 6.14 eV. Not all of that study's levels are settled.", "At a charge of +1, it has 1 Si at 1.65 Å and 1 La at 2.57 Å, where O had 1 Si at 1.60 Å and 1 La at 2.41 Å. At a charge of −1, it has 1 Si at 2.11 Å, 2 La at 2.45 to 2.54 Å and 3 O at 2.53 to 2.58 Å, where O had 1 Si at 1.60 Å, 2 La at 2.41 to 2.57 Å and 1 O at 2.53 Å, and lies 1.1 Å off the site. At a charge of −3, it has 1 Si at 2.04 Å and 2 La at 2.44 to 2.60 Å, where O had 1 Si at 1.60 Å and 2 La at 2.41 to 2.57 Å, and lies 1.1 Å off the site, and one O atom has moved 0.8 Å away from the defect's site.", "Much of the conduction-band bottom lies on La, whose 4f levels r²SCAN misplaces, so the defect's levels are less sure than usual.", "HSE06 often makes so wide a gap too narrow, by a few tenths of an eV or, in the widest, by over 2 eV, so levels may lie further from one edge or both than is given, and one just inside the true gap may be missed.", "The remaining notes are on the crystal's structure and ground state.", "The crystal's relaxation moved far from the starting structure."], "on_the_method": {"known_error": "Twenty donors' levels were 0.13 eV from measured ones on average, but the eight deeper than 0.1 eV were 0.3 off and the worst 1.2."}}, "run_times": {"this_property": ["Our DFT code, r²SCAN single point (24 atoms, 4×4×4 k-mesh): 14 s on 4 vCPUs (AMD EPYC).", "Our DFT code, HSE06 single point with band energies (24 atoms, 18 k-points, bands at 6 k-points): 1.7 min on 16 vCPUs (AMD EPYC).", "Our DFT code, r²SCAN single point with band energies (24 atoms, 81 k-points, bands at 4 k-points): 20 s on 4 vCPUs (AMD EPYC).", "Our DFT code, r²SCAN DFPT Γ-point phonons, permittivity and Born charges with their ground state (24 atoms, 4×4×4 k-mesh, further k-points of its own for the field's response): 64 s on 16 vCPUs (AMD EPYC).", "pydefect, finite-size charge corrections, 25 runs: 2 to 3 s each on 4 vCPUs, summing to 52 s.", "Its runs, timed or not, include those on the perfect crystal, and the semilocal search for the defect's structures."]}}